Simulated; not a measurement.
{"material": "bilayer 1T-Nb₂CS₂", "family": "van der Waals bilayers", "design": {"layer": "1T-Nb2CS2"}, "joint": "bilayer 1T-Nb₂CS₂", "method": "Two layers in vacuum, at 0 K, with their atoms and lattice relaxed in r²SCAN+rVV10 (PAW, 500 eV, and 700 eV for the lattice). They are also pressed up to 1.2 Å closer and relaxed again, and the lower minimum is kept. Stiffnesses are those between the layers' centres of mass, with each plane of atoms free to move as a whole, and that for shear is the mean of two directions. The parted layers keep the joint's lattice. Where a crystal has two unlike gaps that alternate, only one is calculated. Band gaps are found on a k-mesh, where any spin–orbit shift is r²SCAN's, and any shift to HSE06 is interpolated from a mesh that may be coarser. Energies and forces have no spin–orbit coupling or dipole correction. No other stacking, magnetic order or charge-density wave is sought.", "check_against_measurements": {"summary": "Against the shear modes of few-layer graphene, hBN and 18 stacks of chalcogenides, measured by Raman scattering or pump and probe, the mean shear stiffness was 38% off in a change between two of them, and it met the check's bar only without Bi₂Te₃ (Zhao et al., 2014), which had been set aside beforehand. It was too low in every case, and by 26 to 62% in the tellurides, among them MnBi₂Te₄ (Bartram et al., 2022), the only magnet or ternary, and one crystal's softer direction was threefold off (Froehlicher et al., 2017). Against breathing modes the normal stiffness was too low in 17 of 20 crystals, and most of its error is from Bi₂Te₃ and MnBi₂Te₄, whose measurements others contradict. The gap was 0.15 Å wider on average than 26 bulk crystals' (Crystallography Open Database), or 0.08 Å without the four whose outermost atoms are pnictogens. The work of separation missed its bar, and at 0.19 J/m² off in a change did no better than predicting none.", "properties": {"shear stiffness": {"bar": "met", "least_change_taken_as_resolved": "40%"}, "normal stiffness": {"bar": "missed, with an error in a change of 76% on all 20 crystals, against a bar of 28%, and 104% for predicting no change", "least_change_taken_as_resolved": "80%"}, "gap between the layers": {"bar": "missed, with an error in a change of 0.33 Å, against a bar of 0.15, and 0.64 for predicting no change", "least_change_taken_as_resolved": "0.35 Å"}}, "failed": {"work of separation": "an error in a change of 0.19 J/m², against a bar of 0.10 and 0.19 for predicting no change"}}, "start": "The layers began as they lie in a measured crystal (the Crystallography Open Database's entry 1532142; Sakamaki et al., Journal of Alloys and Compounds 339, 283, 2002). Their gap began at 2.85 Å. Once relaxed, they were pressed 1.2 Å closer and relaxed again, which led to the same energy, within 0.002 J/m².", "spins": "The calculation has no spin polarisation.", "k_mesh": [19, 19], "values": {"normal_stiffness_GPa_per_nm": 80.3, "breathing_mode_per_cm": 31.1, "breathing_mode_share_of_rigid_motion": 1.0, "shear_stiffness_GPa_per_nm": 20.3, "shear_modes_per_cm": [15.7, 15.7], "gap_between_outermost_nuclei_angstrom": 3.027, "nearest_atoms": "S–S", "nearest_distance_angstrom": 3.57, "work_of_separation_J_per_m2": 0.394, "rigid_pull_angstrom_and_J_per_m2": [[-0.3655, 0.0852], [-0.1855, 0.018], [-0.0055, 0.0], [0.1745, 0.0107], [0.3545, 0.0364], [0.5345, 0.0686], [0.7145, 0.1023], [0.8945, 0.1347], [1.0745, 0.1644]], "one_layer_as_it_lies_in_the_joint": {"method": "r²SCAN+rVV10 without spin–orbit coupling", "band_gap_eV": 0}, "bilayer": {"method": "r²SCAN+rVV10 without spin–orbit coupling", "band_gap_eV": 0}}, "structure_before_relaxing": {"lattice_angstrom": [[3.269, 0.0, 0.0], [-1.6345, 2.831, 0.0], [0.0, 0.0, 29.16]], "symbols": ["Nb", "Nb", "S", "C", "S", "Nb", "Nb", "S", "C", "S"], "positions_angstrom": [[0.0, 1.887, 11.512], [1.634, 0.944, 9.101], [1.634, 0.944, 13.153], [0.0, 0.0, 10.307], [0.0, 1.887, 7.46], [0.0, 1.887, 20.059], [1.634, 0.944, 17.648], [1.634, 0.944, 21.7], [0.0, 0.0, 18.854], [0.0, 1.887, 16.007]], "layer": [0, 0, 0, 0, 0, 1, 1, 1, 1, 1]}, "structure": {"lattice_angstrom": [[3.2792, 0.0, 0.0], [-1.6396, 2.8398, 0.0], [0.0, 0.0, 29.16]], "symbols": ["Nb", "Nb", "S", "C", "S", "Nb", "Nb", "S", "C", "S"], "positions_angstrom": [[0.0, 1.893, 11.449], [1.64, 0.947, 9.069], [1.64, 0.947, 13.069], [0.0, 0.0, 10.258], [0.0, 1.893, 7.447], [0.0, 1.893, 20.096], [1.64, 0.947, 17.716], [1.64, 0.947, 21.719], [0.0, 0.0, 18.908], [0.0, 1.893, 16.096]], "layer": [0, 0, 0, 0, 0, 1, 1, 1, 1, 1]}, "run_times": ["r²SCAN+rVV10 relaxation of the lattice in the DFT code, 2 runs (10 atoms): 40 to 118 s each on 16 vCPUs (AMD EPYC).", "r²SCAN+rVV10 relaxation (10 atoms): 5 s on 16 vCPUs (AMD EPYC).", "r²SCAN+rVV10 relaxation, 2 runs (5 atoms): 27 to 28 s each on 4 vCPUs (AMD EPYC).", "r²SCAN+rVV10 single points, 6 runs (10 atoms): 44 to 207 s each on 16 vCPUs (AMD EPYC).", "r²SCAN+rVV10 band edges, 2 runs (5 to 10 atoms): 4 to 5 s each on 16 vCPUs (AMD EPYC)."]}